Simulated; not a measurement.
{"formula": "EuMn2O8", "space_group": "P-3m1", "property": "Mössbauer parameters", "of": {"nucleus": "151Eu"}, "method": {"name": "r²SCAN+rVV10", "program": "dft", "known_error": "In our tests its isomer shifts missed 26 measured ones by 1.3 mm/s on average, of a range of 14."}, "notes": ["The parameters are for atoms at rest. Velocities are for the γ ray of 21.54 keV. The coupling is eQVzz, for the ground level's tabulated quadrupole moment Q of +903 mb (Stone, IAEA, INDC(NDS)-0833, 2021).", "The isomer shift is against EuF₃, from the density at the nucleus by a straight line that is fitted to the measured shifts of 26 sites. It spreads the shifts of Eu(II) about half as widely again as they are measured. For Eu(III) it has held only in oxides and a fluoride. Beside Cl and Br, r²SCAN left that ion partly divalent, and its shift 4 mm/s too low. We haven't compared this nucleus's calculated couplings with measured ones.", "Spin–orbit coupling is left out, which can move the gradients at and beside Eu. In our tests it moved some heavy elements' by next to nothing, and Bi's in Bi₂Se₃ by over half.", "The gradients are those of the magnetic state, whose order, uneven filling of the orbitals or slight distortion can give a site a gradient or an asymmetry that the structure's symmetry forbids.", "In a metal, Eu that is really trivalent or of intermediate valence can come out too nearly divalent, with a shift that is several mm/s too low.", "The remaining notes are on the crystal's structure and ground state.", "r²SCAN can make the volume of a compound of divalent Eu 5% too small. It also binds trivalent Eu too weakly, by about 0.6 eV for each Eu atom beyond its usual error, in our test against measurement."], "caution": "The crystal's structure or ground state is in some doubt; see the notes after the results.", "structure": {"cell": {"a": 6.033, "c": 4.902}, "sites": [["Eu", "1a", 0, 0, 0], ["Mn", "2d", "1/3", "2/3", 0.3671], ["O", "2d", "1/3", "2/3", 0.688], ["O", "6i", 0.1869, 0.8131, 0.2611]], "relaxed_in": "r²SCAN+rVV10", "starting_structure": "a guess, made by putting other elements into another crystal's structure, and relaxing or resizing it with learned potentials"}, "values": {"sites": {"Eu": {"isomer_shift_mm_per_s": -3.7, "quadrupole_coupling_mm_per_s": null}}}, "ground_state": {"method": "r²SCAN+rVV10", "program": "dft", "energy_above_hull_meV_per_atom": 207, "magnetic_order": "ferromagnetic"}, "notes_on_the_results": {"notes": ["At Eu the calculation gives a quadrupole coupling eQVzz of +5.80 mm/s, from Vzz = +4.62 along c and η = 0, with Vzz in 10²¹ V/m².", "No quadrupole coupling is given as a value, since the f shell isn't half full, and this calculation can't be relied on for which of its orbitals are filled.", "No hyperfine field is given, since in our tests at Eu and Gd its contact part was 3 to 8 times the whole measured field.", "The remaining notes are on the crystal's structure and ground state.", "The crystal's relaxation moved far from the starting structure.", "Its Eu has a moment of about 6 μB, which marks it as trivalent, or nearly so. The real trivalent ion has no moment in its ground state, since its orbital moment, which is left out here, cancels its spin. r²SCAN+rVV10 also puts its one empty majority-spin 4f level at or just above the Fermi level, which closes any real gap or makes it far too narrow.", "r²SCAN puts europium's filled 4f states too high, which often closes a gap, and then makes its magnetic order unreliable. In that functional the crystal's electrons nearly fill whole bands, so the real one may well be a semiconductor.", "r²SCAN+rVV10 can choose the wrong magnetic order in a metal."]}, "run_times": {"this_property": ["r²SCAN+rVV10 single point with electric field gradients, 2 runs (11 atoms, spin-polarised): 21 s (640 k-points) and 50 s (1,404 k-points) on 16 vCPUs (AMD EPYC)."]}}